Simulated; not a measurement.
{"formula": "SbSe2", "space_group": "C2/m", "property": "surface energy and band edges", "of": {"face": "(1 1 -2)", "termination": "SbSe2, with SbSe2 at 0.26 Å beneath it as cut"}, "method": {"name": "r²SCAN+rVV10 on a slab, with HSE06 for the band edges that are marked so", "program": "dft", "known_error": "In our tests on ten faces, ionisation energies were on average 0.4 eV off in HSE06 and 0.8 in r²SCAN, and up to 1.1 and 1.7 too low (MgO), and seven faces' affinities 0.3 and 0.4 eV off on average, and up to 0.9 and 1.2; the surface energy is untested."}, "notes": ["Layers, chains or molecules can stay where the learned potential left them, with forces under the limit, so the outer atoms' moves are unsure.", "The cut breaks 6.6 Sb–Se (2.86 to 2.90 Å) bonds per nm², for the two new faces together.", "The slab is bare and stoichiometric. A learned potential (PET-OMat) chose its cut and starting positions, from which r²SCAN+rVV10 relaxed it, with its middle held. A reconstruction may have been missed.", "The values leave out spin–orbit coupling.", "The remaining notes are on the crystal's structure and ground state.", "Without spin–orbit coupling, a narrow gap in r²SCAN+rVV10 of a compound of Sb, Te, Hg or Tl can be too wide as well as too narrow."], "caution": "The crystal's structure or ground state is in some doubt; see the notes after the results.", "values": {"surface_energy_J_per_m2": 0.31, "ionisation_energy_eV": 5.3, "electron_affinity_eV": 4.39, "ionisation_energy_hse06_eV": 5.48, "electron_affinity_hse06_eV": 4.27, "gap_at_face_eV": 0.91, "tensile_surface_stress_averaged_over_directions_N_per_m": -0.2, "outer_atoms_move_out_from_slab_middle_A": {"Se": {"least": -0.15, "greatest": -0.01}, "Sb": -0.15}}, "structure": {"cell": {"a": 11.287, "b": 4.031, "c": 7.951, "beta": 109.73}, "sites": [["Sb", "4i", 0.1056, 0, 0.3264], ["Se", "4i", 0.3463, 0, 0.3961], ["Se", "4i", 0.389, 0, 0.927]], "relaxed_in": "r²SCAN+rVV10", "starting_structure": "a calculated one from the Alexandria database", "slab": {"atoms": 42, "thickness_A": 19.8, "surface_cell": {"a": 5.99, "b": 10.07, "gamma": 94.3}}}, "ground_state": {"method": "r²SCAN+rVV10", "program": "dft", "energy_above_hull_meV_per_atom": 10, "magnetic_order": "none"}, "notes_on_the_results": {"notes": ["The remaining notes are on the crystal's structure and ground state.", "The crystal lies 10 meV per atom above another structure of this formula, one built by analogy with a form of BiSe₂, in space group C2/m too but with its atoms arranged differently."]}, "run_times": {"this_property": ["The learned potential PET-OMat, first guess at the structure, which DFT may not use (6 atoms): 12 s on 4 vCPUs (Intel Xeon).", "The learned potential PET-OMat, screening and relaxations of candidate slabs, 3 runs (at most 128 atoms): from 35 s (1 face) to 3.8 min (13 faces) on 16 vCPUs, summing to 5.7 min.", "r²SCAN+rVV10 relaxation in a fixed cell, 6 runs (cell with vacuum): from 16 s (18 atoms, 8 k-points, 7 steps) to 36 s (42 atoms, 6 k-points, 5 steps) on 16 vCPUs (AMD EPYC), summing to 2.7 min.", "r²SCAN+rVV10 single point, 8 runs (cell with vacuum): from 9 s (18 atoms, 15 k-points) to 30 s (42 atoms, 12 k-points) on 16 vCPUs (AMD EPYC), summing to 2.2 min.", "r²SCAN+rVV10 single point, 4 runs: from 8 s (6 atoms, 75 k-points) to 14 s (18 atoms, 6 k-points, cell with vacuum) on 4 vCPUs (AMD EPYC), summing to 39 s.", "r²SCAN+rVV10 single point with band energies, 3 runs (cell with vacuum): from 34 s (24 atoms, 15 k-points, bands at 35 k-points) to 71 s (42 atoms, 12 k-points, bands at 29 k-points) on 16 vCPUs (AMD EPYC), summing to 2.7 min.", "r²SCAN+rVV10 single point with band energies, 2 runs (6 atoms, bands at 1 k-point): 7 s (50 k-points) and 10 s (108 k-points) on 4 vCPUs (AMD EPYC).", "HSE06 single point with band energies (6 atoms, 108 k-points, bands at 7 k-points): 26 s on 16 vCPUs (AMD EPYC).", "HSE06 single point, 3 runs (6 k-points, cell with vacuum): from 4.3 min (18 atoms) to 28 min (30 atoms) on 16 vCPUs (AMD EPYC), summing to 53 min.", "Together these used 18 vCPU-hours.", "These runs were for 3 cuts of its faces together."]}}